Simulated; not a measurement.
{"formula": "ScMgCu4Sn2", "space_group": "P4/mmm", "property": "Bader charges", "method": {"name": "r²SCAN, with Bader's analysis of the density", "program": "our DFT code", "known_error": "In our tests on over 100 crystals, our DFT code's and VASP's mean charges of an element differed by 0.01 e in the median, and by about 0.3 e at most, in perchlorates, where our DFT code's match a calculation with all the electrons."}, "notes": ["Sites are numbered by element in the order of the structure's list, and are given only where an element's atoms differ by 0.05 e or more.", "A Bader charge is not an oxidation state: in a salt it's usually smaller, and in an alloy it also counts how the atoms share the space.", "Our own script averages the atoms' charges, and gives any maximum of the density on a bond between two like atoms of a non-metal or metalloid to those atoms.", "Electrons between the atoms, as in an electride, count as an atom's unless the density has a maximum there.", "The values leave out spin–orbit coupling."], "values": {"mean_charges_e": {"Sc": 1.47, "Mg": 1.6, "Cu": -0.58, "Sn": -0.38}, "charges_of_unlike_sites_e": {"Sn1": -0.41, "Sn2": -0.35}, "mean_basin_volumes_Å3": {"Sc": 11.1, "Mg": 5.7, "Cu": 16.6, "Sn": 22.5}}, "structure": {"cell": {"a": 4.393, "c": 6.646}, "sites": [["Sc", "1a", 0, 0, 0], ["Mg", "1d", 0.5, 0.5, 0.5], ["Cu", "4i", 0, 0.5, 0.2577], ["Sn", "1b", 0, 0, 0.5], ["Sn", "1c", 0.5, 0.5, 0]], "relaxed_in": "r²SCAN", "starting_structure": "a calculated one from the Open Quantum Materials Database"}, "ground_state": {"method": "r²SCAN", "program": "our DFT code", "energy_above_hull_meV_per_atom": 132, "magnetic_order": "none"}, "run_times": {"this_property": ["Our DFT code, r²SCAN single point with Bader charges (8 atoms, 640 k-points): 38 s on 4 vCPUs (Intel Xeon)."]}}